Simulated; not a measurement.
{"material": "amorphous SiO₂/largely crystalline HfO₂ with an oxide layer of 75% Be and 25% In", "family": "dipole layers between amorphous silica and largely crystalline hafnia", "design": {"dopant": "In", "codopant": "Be", "share": 75}, "added_cations_1e14_per_cm2": {"Be": 5.44, "In": 1.81}, "method": "Learned potentials made this structure. NEP89 quenched the two films, and PET-MAD relaxed them, and then, with every mass set to 25 u, melted the middle of the stack at 5000 K, held it at 3200 K for 4.5 ps, cooled it to 1400 K in 9 ps and then to 100 K, and relaxed it. r²SCAN at 500 eV (PAW, Γ point, dipole correction) then relaxed it for up to 12 steps, towards 0.12 eV/Å. Atoms tagged 0 stayed where the potentials put them, and those tagged 2 moved as one body. The undoped stacks' and crystalline oxides' values were calculated beforehand in the DFT code, with the same PAW files. A threshold shift is the vacuum step of a blank, which is the same stack with a layer of HfO₂, less this stack's.", "check_against_measurements": "This method missed its check: for six elements, differences between mean shifts were 0.32 V off, where 0.25 was allowed and predicting no change gives 0.44. That supports a large change's direction, and not its size. The other quantities are unchecked. No measured shift was compared for Be. No measured shift was compared for In.", "limits": "There is no silicon channel, gate metal or fixed charge, and the layer was put at the interface by hand. The potentials have no explicit long-range electrostatics. PET-MAD's energies favour large dipoles more than r²SCAN's do, so it probably exaggerates differences between layers. The slab's free faces can set its gap. The melt's height is fixed by an assumed volume for each oxide, which the added thickness mostly repeats.", "note": "This is one small glass. Its step scatters from glass to glass by 0.6 to 1.2 V, depending on the layer, so only the mean of many is a prediction. A state's shares are as the DFT code divides it among the atoms, and another division would give other shares.", "zero_of_the_shifts": "The blank only adds HfO₂ to HfO₂, which should shift nothing, yet its vacuum step lies 0.26 ± 0.05 V from that of the stack with no layer, for an unknown cause. So the zero of these shifts is unsure by about that much, and those from the blank were mostly more negative than the measured ones.", "threshold_shift_of_all_cells_V": {"mean": 0.143, "standard_error": 0.076, "cells": 128, "mean_from_the_stack_with_no_layer": 0.407}, "r2SCAN": {"vacuum_step_hafnia_less_silica_eV": -1.471, "slab_gap_eV": 4.21, "highest_filled_state_shares": {"Si": 0.01, "O": 0.94, "Hf": 0.03, "Be": 0.01, "In": 0.0}, "lowest_empty_state_shares": {"Si": 0.04, "O": 0.51, "Hf": 0.09, "Be": 0.03, "In": 0.34}, "threshold_shift_V": -0.362, "largest_force_left_eV_per_angstrom": 0.05, "dopants": {"Be": {"effective_coordination_number": 3.34, "oxygen_bond_angstrom": 1.593, "share_of_its_oxygens_on_Si": 0.56, "share_of_its_oxygens_on_Hf": 0.44}, "In": {"effective_coordination_number": 4.58, "oxygen_bond_angstrom": 2.129, "share_of_its_oxygens_on_Si": 0.5, "share_of_its_oxygens_on_Hf": 0.6}}, "Si_O_Si_bridges": 40, "oxygens_on_one_Si": 16, "O_O_bonds": 0}, "structure_from_the_learned_potentials": {"cell_angstrom": [10.5, 10.5, 28.0], "elements": "Si O O O O Si O Si O O O O O O O O Si O O O O Si Si O Si Si Si Si O O O O O O O O O Si O O O Si Si O O O Si O Si Si Si Si O O Si O O O O O O O Si Si O O Si Si O Si O O Hf O O O Hf O O Hf O Hf Hf Hf O O O Hf Hf Hf O O O O O O O O O O O Hf O Hf Hf O O O Hf Hf O Hf O Hf O O O O O Hf Hf O O O O O Hf O O O O Hf Hf O Hf O O O O O O O Hf Hf Be O In In O O Be O O O Be Be O Be O O Be", "tags": "11111001100110100000000001110111011111111100100110011011011010110000000121211111112121121212121212212222112111111121222221222111221221112222122211111111111111111", "positions_angstrom": [[1.407, 7.809, 12.482], [5.266, 2.524, 12.717], [7.72, 7.471, 12.292], [2.322, 6.466, 12.282], [4.064, 10.491, 10.37], [8.188, 0.898, 6.816], [1.486, 5.811, 5.168], [2.687, 10.3, 11.155], [1.059, 4.381, 12.457], [5.612, 6.841, 7.164], [10.018, 4.666, 8.427], [8.072, 3.375, 9.802], [3.349, 4.143, 11.422], [2.063, 1.444, 7.788], [8.822, 8.788, 10.306], [3.98, 1.221, 5.839], [5.26, 0.381, 6.41], [0.76, 6.857, 7.483], [5.217, 0.581, 8.01], [10.128, 4.132, 5.92], [8.543, 2.496, 7.143], [6.962, 6.324, 7.963], [1.515, 7.2, 6.077], [6.756, 0.891, 6.004], [4.861, 9.972, 9.118], [2.034, 5.13, 11.386], [9.104, 2.175, 10.255], [8.07, 0.278, 12.504], [9.312, 0.175, 5.842], [5.001, 0.83, 14.506], [6.988, 4.631, 11.911], [6.02, 7.323, 17.477], [3.102, 7.544, 6.29], [10.437, 7.473, 11.887], [0.6, 1.741, 13.378], [2.464, 0.231, 14.91], [6.274, 9.404, 9.691], [0.056, 3.178, 12.796], [1.53, 0.262, 10.138], [10.147, 1.59, 9.134], [6.595, 5.508, 9.337], [3.986, 3.569, 12.818], [1.259, 4.335, 5.881], [4.125, 8.691, 8.425], [1.554, 5.486, 9.858], [7.865, 5.227, 7.097], [2.407, 1.551, 6.157], [8.823, 5.968, 10.552], [6.681, 8.512, 12.973], [0.943, 5.465, 8.304], [9.067, 4.085, 7.176], [7.755, 9.144, 9.12], [5.236, 7.873, 13.309], [0.387, 9.993, 7.707], [8.969, 7.438, 11.225], [7.802, 1.351, 13.726], [1.448, 0.438, 5.461], [8.345, 0.98, 11.057], [2.985, 0.672, 12.47], [7.754, 7.709, 8.396], [9.951, 2.932, 11.366], [8.077, 10.421, 8.162], [7.614, 4.841, 10.452], [3.947, 0.254, 15.627], [0.643, 8.482, 5.524], [5.111, 9.277, 6.085], [0.287, 9.986, 6.084], [4.492, 8.036, 6.968], [2.027, 2.975, 5.424], [0.948, 0.635, 8.708], [1.867, 4.512, 7.384], [3.765, 1.165, 16.973], [8.412, 9.746, 21.294], [3.059, 2.628, 13.763], [4.531, 9.739, 22.78], [1.848, 5.39, 15.146], [9.705, 4.622, 18.682], [9.153, 9.739, 13.088], [3.398, 9.808, 19.237], [7.783, 8.22, 18.417], [5.955, 9.56, 18.674], [10.412, 4.899, 15.474], [0.577, 0.985, 22.391], [4.316, 8.117, 18.616], [7.297, 0.997, 21.011], [0.505, 3.033, 18.763], [0.538, 5.575, 17.462], [5.828, 0.992, 22.404], [5.444, 7.76, 15.307], [3.169, 6.23, 21.3], [3.934, 6.506, 15.626], [1.722, 9.732, 22.818], [4.402, 4.85, 13.722], [4.531, 6.234, 22.782], [8.842, 4.348, 16.835], [1.724, 6.23, 22.819], [7.212, 8.681, 14.546], [6.976, 6.246, 22.832], [1.726, 2.731, 22.818], [3.735, 6.084, 19.004], [4.581, 4.49, 20.816], [0.579, 7.983, 22.395], [4.577, 0.987, 20.819], [0.578, 4.483, 22.394], [7.338, 2.996, 17.11], [2.249, 8.832, 11.573], [4.534, 2.742, 22.773], [8.486, 6.342, 19.112], [9.72, 1.11, 18.65], [2.468, 6.055, 17.059], [1.215, 8.381, 13.984], [4.795, 0.72, 18.778], [0.716, 2.855, 15.993], [1.906, 2.332, 17.504], [9.824, 0.997, 20.807], [5.877, 2.37, 18.376], [9.828, 7.991, 20.811], [4.581, 7.982, 20.822], [9.781, 9.746, 22.765], [5.828, 4.492, 22.406], [8.414, 6.246, 21.3], [9.669, 6.557, 14.778], [7.299, 7.994, 21.014], [6.977, 2.744, 22.826], [6.974, 9.744, 22.824], [10.457, 10.046, 15.415], [4.595, 4.137, 18.706], [8.626, 8.361, 16.747], [2.05, 0.982, 21.003], [9.783, 6.24, 22.773], [6.67, 6.066, 15.364], [8.412, 2.747, 21.296], [3.167, 9.733, 21.301], [3.394, 2.514, 19.212], [9.277, 8.493, 14.824], [6.235, 4.708, 17.692], [9.826, 4.494, 20.81], [2.055, 7.981, 21.01], [7.299, 4.499, 21.016], [2.051, 4.482, 21.005], [8.488, 2.882, 19.097], [9.785, 2.742, 22.767], [5.83, 7.99, 22.409], [3.167, 2.734, 21.296], [2.111, 1.391, 13.635], [6.6, 3.033, 15.208], [9.748, 1.496, 15.072], [6.597, 4.683, 13.856], [4.538, 9.348, 16.157], [8.633, 1.43, 16.88], [4.249, 1.372, 13.204], [3.206, 4.136, 17.286], [0.928, 0.649, 17.902], [8.66, 9.884, 19.161], [6.322, 1.843, 14.172], [1.317, 9.668, 14.829], [2.69, 7.916, 17.553], [3.296, 5.579, 14.568], [9.566, 3.666, 14.007], [6.648, 9.969, 12.296], [6.471, 5.927, 16.872]]}, "structure_after_r2SCAN": {"cell_angstrom": [10.5, 10.5, 28.0], "elements": "Si O O O O Si O Si O O O O O O O O Si O O O O Si Si O Si Si Si Si O O O O O O O O O Si O O O Si Si O O O Si O Si Si Si Si O O Si O O O O O O O Si Si O O Si Si O Si O O Hf O O O Hf O O Hf O Hf Hf Hf O O O Hf Hf Hf O O O O O O O O O O O Hf O Hf Hf O O O Hf Hf O Hf O Hf O O O O O Hf Hf O O O O O Hf O O O O Hf Hf O Hf O O O O O O O Hf Hf Be O In In O O Be O O O Be Be O Be O O Be", "tags": "11111001100110100000000001110111011111111100100110011011011010110000000121211111112121121212121212212222112111111121222221222111221221112222122211111111111111111", "positions_angstrom": [[1.407, 7.998, 12.534], [5.3, 2.768, 12.696], [7.718, 7.655, 12.264], [2.349, 6.677, 12.273], [4.077, 10.542, 10.354], [8.188, 0.898, 6.816], [1.486, 5.811, 5.168], [2.712, 10.472, 11.169], [1.072, 4.625, 12.446], [5.612, 6.841, 7.164], [10.018, 4.666, 8.427], [8.112, 3.494, 9.782], [3.39, 4.373, 11.416], [2.063, 1.444, 7.788], [8.853, 8.873, 10.264], [3.98, 1.221, 5.839], [5.26, 0.381, 6.41], [0.76, 6.857, 7.483], [5.217, 0.581, 8.01], [10.128, 4.132, 5.92], [8.543, 2.496, 7.143], [6.962, 6.324, 7.963], [1.515, 7.2, 6.077], [6.756, 0.891, 6.004], [4.861, 9.972, 9.118], [2.065, 5.335, 11.376], [9.187, 2.321, 10.193], [8.092, 0.512, 12.459], [9.312, 0.175, 5.842], [5.009, 1.077, 14.455], [7.03, 4.75, 11.906], [5.989, 7.746, 17.383], [3.102, 7.544, 6.29], [10.458, 7.647, 11.897], [0.612, 1.998, 13.328], [2.46, 0.488, 14.822], [6.267, 9.388, 9.689], [0.062, 3.412, 12.704], [1.523, 0.304, 10.141], [10.172, 1.642, 9.077], [6.6, 5.563, 9.355], [4.042, 3.834, 12.816], [1.259, 4.335, 5.881], [4.125, 8.691, 8.425], [1.559, 5.603, 9.841], [7.865, 5.227, 7.097], [2.407, 1.551, 6.157], [8.859, 6.083, 10.569], [6.694, 8.758, 12.884], [0.943, 5.465, 8.304], [9.067, 4.085, 7.176], [7.748, 9.149, 9.102], [5.234, 8.166, 13.222], [0.387, 9.993, 7.707], [8.995, 7.562, 11.226], [7.801, 1.592, 13.666], [1.448, 0.438, 5.461], [8.423, 1.17, 11.022], [3.004, 0.983, 12.378], [7.754, 7.709, 8.396], [10.112, 3.119, 11.219], [8.077, 10.421, 8.162], [7.656, 4.947, 10.452], [3.921, 0.572, 15.572], [0.643, 8.482, 5.524], [5.111, 9.277, 6.085], [0.287, 9.986, 6.084], [4.492, 8.036, 6.968], [2.027, 2.975, 5.424], [0.948, 0.635, 8.708], [1.867, 4.512, 7.384], [3.724, 1.56, 16.856], [8.341, 10.216, 21.165], [3.102, 2.887, 13.744], [4.46, 10.209, 22.651], [1.834, 5.727, 15.005], [9.648, 5.067, 18.542], [9.178, 9.973, 13.028], [3.333, 10.265, 19.099], [7.729, 8.669, 18.326], [5.91, 10.02, 18.556], [10.405, 5.189, 15.33], [0.506, 1.455, 22.262], [4.213, 8.592, 18.414], [7.226, 1.467, 20.881], [0.447, 3.46, 18.63], [0.504, 5.946, 17.312], [5.758, 1.462, 22.275], [5.43, 8.126, 15.225], [3.098, 6.7, 21.17], [3.886, 6.915, 15.478], [1.651, 10.202, 22.689], [4.447, 5.134, 13.693], [4.46, 6.704, 22.652], [8.806, 4.732, 16.702], [1.653, 6.7, 22.689], [7.213, 8.983, 14.452], [6.906, 6.716, 22.703], [1.655, 3.201, 22.688], [3.68, 6.547, 18.832], [4.51, 4.96, 20.687], [0.508, 8.453, 22.266], [4.506, 1.457, 20.69], [0.507, 4.953, 22.265], [7.301, 3.392, 17.023], [2.293, 9.051, 11.72], [4.463, 3.212, 22.644], [8.431, 6.777, 18.99], [9.697, 1.555, 18.544], [2.413, 6.469, 16.906], [1.18, 8.586, 14.031], [4.756, 1.161, 18.673], [0.687, 3.202, 15.865], [1.877, 2.753, 17.402], [9.753, 1.467, 20.678], [5.811, 2.81, 18.27], [9.758, 8.461, 20.682], [4.51, 8.452, 20.693], [9.71, 10.216, 22.636], [5.757, 4.962, 22.277], [8.344, 6.716, 21.17], [9.595, 6.825, 14.652], [7.228, 8.464, 20.885], [6.906, 3.214, 22.697], [6.903, 10.214, 22.694], [10.448, 10.343, 15.361], [4.545, 4.594, 18.575], [8.599, 8.704, 16.667], [1.98, 1.452, 20.874], [9.712, 6.71, 22.644], [6.643, 6.44, 15.31], [8.342, 3.217, 21.166], [3.096, 10.203, 21.172], [3.331, 2.976, 19.088], [9.278, 8.776, 14.76], [6.226, 5.125, 17.612], [9.755, 4.964, 20.681], [1.984, 8.451, 20.88], [7.228, 4.969, 20.886], [1.98, 4.952, 20.875], [8.429, 3.331, 18.977], [9.714, 3.212, 22.638], [5.759, 8.46, 22.279], [3.096, 3.204, 21.167], [2.123, 1.667, 13.573], [6.603, 3.348, 15.114], [9.725, 1.778, 15.0], [6.669, 5.044, 13.831], [4.499, 9.679, 16.176], [8.602, 1.826, 16.791], [4.26, 1.635, 13.162], [3.184, 4.558, 17.14], [0.902, 1.077, 17.792], [8.609, 10.342, 19.039], [6.325, 2.164, 14.059], [1.311, 9.923, 14.822], [2.562, 8.345, 17.387], [3.3, 5.912, 14.456], [9.526, 3.933, 13.863], [6.686, 10.205, 12.193], [6.484, 6.356, 16.824]]}, "run_times": ["melt and quench of 2 cells with the learned potential PET-MAD, 64 runs (161 atoms): 4,097 to 6,039 s each on 4 vCPUs (AMD EPYC).", "r²SCAN relaxation, 128 runs (161 atoms): 120 to 942 s each on 16 vCPUs (AMD EPYC, Intel Xeon).", "HSE06 single point, 4 runs (161 atoms): 430 to 622 s each on 16 vCPUs (AMD EPYC)."]}